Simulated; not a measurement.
{"formula": "La2Mo2O7", "space_group": "Pnnm", "property": "shifts of the vibrations at Γ with pressure", "method": {"name": "harmonic modes at Γ, from force constants by displacements in r²SCAN+U, in cells with 2% less and more volume, with the shape and atoms relaxed, in the same magnetic order", "program": "The DFT code, with our own scripts for the modes and their slopes", "known_error": "We haven't tested a magnet's slopes against measurement, but in 14 insulators without moments, half of 62 measured slopes, all under 10 cm⁻¹ per GPa, were met within 0.4."}, "notes": ["A Grüneisen parameter is −d ln ν/d ln V, and a slope is that times the frequency over the bulk modulus, both at zero pressure and 0 K.", "In our tests, two codes' Grüneisen parameters differed by up to 0.15 for lines above 170 cm⁻¹, and mostly by up to 0.4 for those from 90 to 150, and none under 90 was compared. For a line near 90 cm⁻¹ that pressure softens fast, they were −5.9 and −4.4.", "Polar modes are taken at their transverse frequencies.", "The magnetic order lowers the symmetry, and so splits some lines. Their means are given.", "Wavevectors q are in the reciprocal axes of the conventional cell.", "The remaining notes are on the crystal's structure and ground state.", "A real form can lie above another if it is made at high pressure or temperature. DFT can also misrank two forms, as r²SCAN puts rutile above anatase, and hcp Co above bcc.", "The gap in r²SCAN+U may be too narrow, but a U on Mo or W can also open a gap in a crystal that is really a metal.", "r²SCAN+U can choose the wrong magnetic order, or give one to a crystal that really has none."], "caution": "Some of these results are doubtful; see the notes after them.", "values": {"highest_mode_slope_cm-1_per_GPa": null, "highest_mode_gruneisen_parameter": null, "least_gruneisen_parameter_of_modes_from_50_cm-1": null, "modes": [{"frequency_cm-1": 51, "symmetry": "B2u", "allowed_in": "infrared", "gruneisen_parameter": 2.0, "slope_cm-1_per_GPa": 0.8, "kinetic_energy_and_motion": "Mo 46%, O 27%, La 27%"}, {"frequency_cm-1": 63, "symmetry": "Au", "allowed_in": "neither Raman nor infrared", "gruneisen_parameter": 1.2, "slope_cm-1_per_GPa": 0.6, "kinetic_energy_and_motion": "La 55%, Mo 32%"}, {"frequency_cm-1": 68, "symmetry": "Ag", "allowed_in": "Raman", "gruneisen_parameter": 5.4, "slope_cm-1_per_GPa": 2.9, "kinetic_energy_and_motion": "La 81%"}, {"frequency_cm-1": 76, "symmetry": "B2g", "allowed_in": "Raman", "gruneisen_parameter": 2.3, "slope_cm-1_per_GPa": 1.4, "kinetic_energy_and_motion": "La 96%"}, {"frequency_cm-1": 86, "symmetry": "B3g", "allowed_in": "Raman", "gruneisen_parameter": 2.0, "slope_cm-1_per_GPa": 1.4, "kinetic_energy_and_motion": "La 89%"}, {"frequency_cm-1": 96, "symmetry": "B3u", "allowed_in": "infrared", "gruneisen_parameter": 2.1, "slope_cm-1_per_GPa": 1.6, "kinetic_energy_and_motion": "La 73%, O 17%"}, {"frequency_cm-1": 109, "symmetry": "B1u", "allowed_in": "infrared", "gruneisen_parameter": 3.1, "slope_cm-1_per_GPa": 2.6, "kinetic_energy_and_motion": "La 51%, Mo 30%, O 19%"}, {"frequency_cm-1": 111, "symmetry": "Au", "allowed_in": "neither Raman nor infrared", "gruneisen_parameter": 3.3, "slope_cm-1_per_GPa": 2.9, "kinetic_energy_and_motion": "La 44%, Mo 34%, O 22%"}, {"frequency_cm-1": 112, "symmetry": "B1g", "allowed_in": "Raman", "gruneisen_parameter": 2.8, "slope_cm-1_per_GPa": 2.4, "kinetic_energy_and_motion": "La 84%"}, {"frequency_cm-1": 113, "symmetry": "B3g", "allowed_in": "Raman", "gruneisen_parameter": 2.2, "slope_cm-1_per_GPa": 2.0, "kinetic_energy_and_motion": "Mo 77%"}, {"frequency_cm-1": 119, "symmetry": "Ag", "allowed_in": "Raman", "gruneisen_parameter": 1.6, "slope_cm-1_per_GPa": 1.5, "kinetic_energy_and_motion": "La 83%"}, {"frequency_cm-1": 123, "symmetry": "B2g", "allowed_in": "Raman", "gruneisen_parameter": 1.5, "slope_cm-1_per_GPa": 1.4, "kinetic_energy_and_motion": "Mo 88%"}, {"frequency_cm-1": 126, "symmetry": "B3u", "allowed_in": "infrared", "gruneisen_parameter": 2.5, "slope_cm-1_per_GPa": 2.5, "kinetic_energy_and_motion": "Mo 34%, La 34%, O 32%"}, {"frequency_cm-1": 135, "symmetry": "B2u", "allowed_in": "infrared", "gruneisen_parameter": 2.1, "slope_cm-1_per_GPa": 2.2, "kinetic_energy_and_motion": "La 41%, Mo 33%, O 25%"}, {"frequency_cm-1": 143, "symmetry": "B1g", "allowed_in": "Raman", "gruneisen_parameter": 2.8, "slope_cm-1_per_GPa": 3.1, "kinetic_energy_and_motion": "La 69%, Mo 19%"}, {"frequency_cm-1": 155, "symmetry": "B3u", "allowed_in": "infrared", "gruneisen_parameter": 1.1, "slope_cm-1_per_GPa": 1.4, "kinetic_energy_and_motion": "Mo 56%, La 27%, O 17%"}, {"frequency_cm-1": 168, "symmetry": "B2u", "allowed_in": "infrared", "gruneisen_parameter": 2.4, "slope_cm-1_per_GPa": 3.2, "kinetic_energy_and_motion": "La 77%, O 18%"}, {"frequency_cm-1": 176, "symmetry": "Ag", "allowed_in": "Raman", "gruneisen_parameter": 3.62, "slope_cm-1_per_GPa": 5.0, "kinetic_energy_and_motion": "Mo 48%, O 34%, La 18%"}, {"frequency_cm-1": 189, "symmetry": "B1g", "allowed_in": "Raman", "gruneisen_parameter": 2.79, "slope_cm-1_per_GPa": 4.1, "kinetic_energy_and_motion": "Mo 36%, La 34%, O 30%"}, {"frequency_cm-1": 224, "symmetry": "Au", "allowed_in": "neither Raman nor infrared", "gruneisen_parameter": 2.69, "slope_cm-1_per_GPa": 4.7, "kinetic_energy_and_motion": "O 80%, Mo 19%"}, {"frequency_cm-1": 226, "symmetry": "B2g", "allowed_in": "Raman", "gruneisen_parameter": 1.91, "slope_cm-1_per_GPa": 3.4, "kinetic_energy_and_motion": "O 98%"}, {"frequency_cm-1": 226, "symmetry": "B3u", "allowed_in": "infrared", "gruneisen_parameter": 2.44, "slope_cm-1_per_GPa": 4.3, "kinetic_energy_and_motion": "O 76%, La 16%"}, {"frequency_cm-1": 227, "symmetry": "B1u", "allowed_in": "infrared", "gruneisen_parameter": 2.53, "slope_cm-1_per_GPa": 4.5, "kinetic_energy_and_motion": "O 82%, Mo 17%"}, {"frequency_cm-1": 233, "symmetry": "B2u", "allowed_in": "infrared", "gruneisen_parameter": 1.23, "slope_cm-1_per_GPa": 2.2, "kinetic_energy_and_motion": "O 84%"}, {"frequency_cm-1": 241, "symmetry": "Ag", "allowed_in": "Raman", "gruneisen_parameter": 2.19, "slope_cm-1_per_GPa": 4.1, "kinetic_energy_and_motion": "O 51%, Mo 39%"}, {"frequency_cm-1": 246, "symmetry": "B1g", "allowed_in": "Raman", "gruneisen_parameter": 1.76, "slope_cm-1_per_GPa": 3.4, "kinetic_energy_and_motion": "Mo 55%, O 40%"}, {"frequency_cm-1": 263, "symmetry": "Au", "allowed_in": "neither Raman nor infrared", "gruneisen_parameter": 1.49, "slope_cm-1_per_GPa": 3.1, "kinetic_energy_and_motion": "O 94%"}, {"frequency_cm-1": 271, "symmetry": "B3u", "allowed_in": "infrared", "gruneisen_parameter": 0.74, "slope_cm-1_per_GPa": 1.6, "kinetic_energy_and_motion": "O 84%, Mo 16%"}, {"frequency_cm-1": 271, "symmetry": "B1u", "allowed_in": "infrared", "gruneisen_parameter": 1.69, "slope_cm-1_per_GPa": 3.6, "kinetic_energy_and_motion": "O 83%, Mo 16%"}, {"frequency_cm-1": 272, "symmetry": "B3g", "allowed_in": "Raman", "gruneisen_parameter": 2.24, "slope_cm-1_per_GPa": 4.7, "kinetic_energy_and_motion": "O 99%"}, {"frequency_cm-1": 275, "symmetry": "B2u", "allowed_in": "infrared", "gruneisen_parameter": 1.02, "slope_cm-1_per_GPa": 2.2, "kinetic_energy_and_motion": "O 86%"}, {"frequency_cm-1": 291, "symmetry": "B3g", "allowed_in": "Raman", "gruneisen_parameter": 0.81, "slope_cm-1_per_GPa": 1.8, "kinetic_energy_and_motion": "O 90%"}, {"frequency_cm-1": 305, "symmetry": "B1u", "allowed_in": "infrared", "gruneisen_parameter": 1.48, "slope_cm-1_per_GPa": 3.5, "kinetic_energy_and_motion": "O 100%"}, {"frequency_cm-1": 310, "symmetry": "Au", "allowed_in": "neither Raman nor infrared", "gruneisen_parameter": 1.47, "slope_cm-1_per_GPa": 3.5, "kinetic_energy_and_motion": "O 94%"}, {"frequency_cm-1": 315, "symmetry": "B1g", "allowed_in": "Raman", "gruneisen_parameter": 0.86, "slope_cm-1_per_GPa": 2.1, "kinetic_energy_and_motion": "O 70%, Mo 29%"}, {"frequency_cm-1": 319, "symmetry": "B2g", "allowed_in": "Raman", "gruneisen_parameter": 1.38, "slope_cm-1_per_GPa": 3.4, "kinetic_energy_and_motion": "O 94%"}, {"frequency_cm-1": 324, "symmetry": "Ag", "allowed_in": "Raman", "gruneisen_parameter": 1.38, "slope_cm-1_per_GPa": 3.5, "kinetic_energy_and_motion": "O 68%, Mo 27%"}, {"frequency_cm-1": 325, "symmetry": "B2u", "allowed_in": "infrared", "gruneisen_parameter": 0.8, "slope_cm-1_per_GPa": 2.0, "kinetic_energy_and_motion": "O 98%"}, {"frequency_cm-1": 331, "symmetry": "B3u", "allowed_in": "infrared", "gruneisen_parameter": 1.13, "slope_cm-1_per_GPa": 2.9, "kinetic_energy_and_motion": "O 99%"}, {"frequency_cm-1": 352, "symmetry": "Ag", "allowed_in": "Raman", "gruneisen_parameter": 1.51, "slope_cm-1_per_GPa": 4.1, "kinetic_energy_and_motion": "O 90%"}, {"frequency_cm-1": 359, "symmetry": "B1g", "allowed_in": "Raman", "gruneisen_parameter": 1.06, "slope_cm-1_per_GPa": 3.0, "kinetic_energy_and_motion": "O 94%"}, {"frequency_cm-1": 370, "symmetry": "B2u", "allowed_in": "infrared", "gruneisen_parameter": 0.0, "slope_cm-1_per_GPa": 0.0, "kinetic_energy_and_motion": "O 65%, Mo 33%; stretches Mo–O"}, {"frequency_cm-1": 375, "symmetry": "B3u", "allowed_in": "infrared", "gruneisen_parameter": 1.17, "slope_cm-1_per_GPa": 3.4, "kinetic_energy_and_motion": "O 85%"}, {"frequency_cm-1": 385, "symmetry": "Ag", "allowed_in": "Raman", "gruneisen_parameter": 1.53, "slope_cm-1_per_GPa": 4.6, "kinetic_energy_and_motion": "O 85%; stretches Mo–O"}, {"frequency_cm-1": 397, "symmetry": "Ag", "allowed_in": "Raman", "gruneisen_parameter": 0.71, "slope_cm-1_per_GPa": 2.2, "kinetic_energy_and_motion": "O 70%, Mo 29%"}, {"frequency_cm-1": 403, "symmetry": "B3u", "allowed_in": "infrared", "gruneisen_parameter": -0.98, "slope_cm-1_per_GPa": -3.1, "kinetic_energy_and_motion": "O 92%; stretches Mo–O"}, {"frequency_cm-1": 403, "symmetry": "B1g", "allowed_in": "Raman", "gruneisen_parameter": 0.81, "slope_cm-1_per_GPa": 2.5, "kinetic_energy_and_motion": "O 84%, Mo 16%; stretches Mo–O"}, {"frequency_cm-1": 444, "symmetry": "B2u", "allowed_in": "infrared", "gruneisen_parameter": 0.45, "slope_cm-1_per_GPa": 1.6, "kinetic_energy_and_motion": "O 99%; stretches Mo–O"}, {"frequency_cm-1": 455, "symmetry": "B1g", "allowed_in": "Raman", "gruneisen_parameter": 1.22, "slope_cm-1_per_GPa": 4.3, "kinetic_energy_and_motion": "O 78%, Mo 19%; stretches Mo–O"}, {"frequency_cm-1": 488, "symmetry": "B3u", "allowed_in": "infrared", "gruneisen_parameter": 1.25, "slope_cm-1_per_GPa": 4.8, "kinetic_energy_and_motion": "O 98%; stretches Mo–O"}, {"frequency_cm-1": 493, "symmetry": "B2u", "allowed_in": "infrared", "gruneisen_parameter": 1.74, "slope_cm-1_per_GPa": 6.7, "kinetic_energy_and_motion": "O 88%; stretches Mo–O"}, {"frequency_cm-1": 495, "symmetry": "Ag", "allowed_in": "Raman", "gruneisen_parameter": 0.88, "slope_cm-1_per_GPa": 3.4, "kinetic_energy_and_motion": "O 94%; stretches Mo–O"}, {"frequency_cm-1": 559, "symmetry": "B2g", "allowed_in": "Raman", "gruneisen_parameter": 1.42, "slope_cm-1_per_GPa": 6.2, "kinetic_energy_and_motion": "O 96%; stretches Mo–O"}, {"frequency_cm-1": 559, "symmetry": "B3g", "allowed_in": "Raman", "gruneisen_parameter": 1.42, "slope_cm-1_per_GPa": 6.2, "kinetic_energy_and_motion": "O 96%; stretches Mo–O"}, {"frequency_cm-1": 588, "symmetry": "B1g", "allowed_in": "Raman", "gruneisen_parameter": 1.07, "slope_cm-1_per_GPa": 4.9, "kinetic_energy_and_motion": "O 97%; stretches Mo–O"}, {"frequency_cm-1": 592, "symmetry": "B1u", "allowed_in": "infrared", "gruneisen_parameter": 1.03, "slope_cm-1_per_GPa": 4.8, "kinetic_energy_and_motion": "O 97%; stretches Mo–O"}, {"frequency_cm-1": 592, "symmetry": "Au", "allowed_in": "neither Raman nor infrared", "gruneisen_parameter": 1.03, "slope_cm-1_per_GPa": 4.8, "kinetic_energy_and_motion": "O 97%; stretches Mo–O"}, {"frequency_cm-1": 594, "symmetry": "B2u", "allowed_in": "infrared", "gruneisen_parameter": 1.15, "slope_cm-1_per_GPa": 5.3, "kinetic_energy_and_motion": "O 90%; stretches Mo–O"}, {"frequency_cm-1": 608, "symmetry": "Ag", "allowed_in": "Raman", "gruneisen_parameter": 1.13, "slope_cm-1_per_GPa": 5.4, "kinetic_energy_and_motion": "O 97%; stretches Mo–O"}, {"frequency_cm-1": 619, "symmetry": "B1g", "allowed_in": "Raman", "gruneisen_parameter": 1.09, "slope_cm-1_per_GPa": 5.3, "kinetic_energy_and_motion": "O 93%; stretches Mo–O"}, {"frequency_cm-1": 643, "symmetry": "B3u", "allowed_in": "infrared", "gruneisen_parameter": 1.2, "slope_cm-1_per_GPa": 6.0, "kinetic_energy_and_motion": "O 81%, Mo 18%; stretches Mo–O"}, {"frequency_cm-1": 720, "symmetry": "B2u", "allowed_in": "infrared", "gruneisen_parameter": null, "slope_cm-1_per_GPa": null, "kinetic_energy_and_motion": "O 99%; stretches Mo–O"}, {"frequency_cm-1": 721, "symmetry": "B3u", "allowed_in": "infrared", "gruneisen_parameter": null, "slope_cm-1_per_GPa": null, "kinetic_energy_and_motion": "O 99%; stretches Mo–O"}], "bulk_modulus_GPa": 128, "percent_change_of_axes_for_1_percent_of_volume": {"a": 0.23, "b": 0.58, "c": 0.19}}, "structure": {"cell": {"a": 6.041, "b": 12.414, "c": 3.929}, "sites": [["La", "4g", 0.3973, 0.3445, 0], ["Mo", "4g", 0.311, 0.0534, 0], ["O", "2a", 0, 0, 0], ["O", "4g", 0.1459, 0.201, 0], ["O", "4g", 0.2295, 0.5438, 0], ["O", "4g", 0.3882, 0.884, 0]], "relaxed_in": "r²SCAN+U (U = 2.7 eV on Mo)", "starting_structure": "a measured one from the Crystallography Open Database"}, "ground_state": {"method": "r²SCAN+U", "program": "dft", "energy_above_hull_meV_per_atom": 67, "magnetic_order": "antiferromagnetic"}, "notes_on_the_results": {"notes": ["The lines at 720 and 721 cm⁻¹ move too unevenly on the two sides to have a single slope. Squeezing and stretching give Grüneisen parameters of 0.28 and −0.13 at 720 cm⁻¹; 0.30 and −0.09 at 721 cm⁻¹. Any other figure for such a line is the mean of the two sides', and counts as no value.", "Its harmonic spectrum, by frozen waves, has a mode of 37i cm⁻¹ at q = (1/2, 0, 1/2), so the crystal may distort at 0 K, and all of this is for the undistorted structure.", "The remaining notes are on the crystal's structure and ground state.", "The crystal lies 67 meV per atom above another structure of this formula, one built by analogy with a form of Sm₂Mo₂O₇, in space group I4_1/a.", "A U works against bonds between atoms of Mo or W, and favours moments in their place: in our tests with r²SCAN, it removed the pairs of MoO₂'s measured structure, and took the real La₂Mo₂O₇ from 9 to 67 meV per atom above the hull. This crystal has such bonds, so its energy above the hull is probably too high. Here such atoms have moments and lie near enough to bond, so those moments, the structure and any gap may be false."]}, "run_times": {"this_property": ["r²SCAN+U relaxation in a fixed cell, 6 runs (44 atoms, 72 k-points, spin-polarised): from 3.0 min (3 steps) to 6.7 min (6 steps) on 16 vCPUs (AMD EPYC), summing to 30 min.", "r²SCAN+U finite-difference Γ-point phonons with their ground state, 3 runs (44 atoms, 48 k-points, spin-polarised): 2.8 to 3.1 h each on 16 vCPUs (AMD EPYC), summing to 8.8 h.", "Together these used 149 vCPU-hours."]}}